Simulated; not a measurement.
{"molecule": "MoO2(NEt2)", "what": "The cross section and rate for the ionisation of (diethylamido)dioxomolybdenum by electrons, with its polarisability, in the gas", "formula": "C4H10MoNO2", "ligands": {"NEt2": "diethylamido"}, "about": "Each species is calculated as one molecule in vacuum, in its lowest form found. Molecules are chosen to fill series, and some have never been made.", "series": ["The ions of MoO2X, in the gas"], "method": {"structure": "The lowest form found of the neutral, a doublet, from starts that the learned potential OrbMol-v2 proposed. It was relaxed in ωB97X-D3(BJ), in PySCF.", "cross_section": "The binary-encounter-Bethe (BEB) model of Kim and Rudd (Phys. Rev. A 50, 3954), a formula with no fitted constant, on the binding and kinetic energies of Hartree–Fock orbitals from PySCF 2.15.1. Those are in def2-TZVP. The level with the largest share (71%) of the orbital that ωB97X-D3(BJ)'s ion lacks is moved to ωB97M-V's vertical ionisation energy, as is any that lies above that, and the others keep Hartree–Fock's energies, which are often too deep. The rates depend strongly on those levels, so they're rougher than the peak. It's the total over all the ions that a collision gives, but leaves out excitation followed by autoionisation. Orbitals of like energies are listed together. Atoms beyond Ne have that basis uncontracted, and SBKJC core potentials, after Huo and Kim (Chem. Phys. Lett. 319, 576). Ionisation from those cores is left out.", "on_G₀W₀'s_levels": "The same sum, on ωB97X-D3(BJ)'s orbitals in that basis, with their binding energies from PySCF's G₀W₀ (density-fitted, by analytic continuation), and with no level moved. Each estimates a band of the photoelectron spectrum, without spin–orbit coupling, though beyond about 20 eV a real band often breaks up into satellites. Levels that DFT puts deeper than 40 eV only keep DFT's energies, and are marked so. A level's make-up is Löwdin's, in the free atoms' orbitals. Each spin has levels of its own, which only roughly stand for the ion's multiplets.", "dipole_and_polarisability": "ωB97M-V without its VV10 term, in PySCF, with all electrons in x2c-TZVPPall and diffuse functions. The polarisability is the electronic part alone, from the dipole in small static fields."}, "checks_against_measurements": ["On 1 measured peak cross section of a transition metal's compound, BEB on Hartree–Fock's levels is off by 0.30 Å² (2.0%), but that is too few to judge. BEB on G₀W₀'s levels is off by 9.7%.", "The rates, and the cross sections away from the peak, aren't checked.", "On 23 measured first photoelectron bands of transition metals' compounds (mostly closed shells), G₀W₀ is off by a mean of 0.25 eV (2.6%) and at most 0.7 eV, which passes the limit of 5% that was set beforehand. Their deeper levels aren't checked.", "On 16 measured polarisabilities (of hydrides, halides, three metallocenes and OsO4), ωB97M-V is off by a mean of 0.31 Å³ (3.6%), which passes the limit of 6% that was set beforehand, as do its trends. It had no case like this one, so this counts as unchecked."], "vertical_ionisation_energy_eV": {"ωB97M-V": 8.24, "PBE0-D3(BJ)": 8.15, "r²SCAN-D4": 8.01, "B2GP-PLYP-D3(BJ)": 7.81}, "Hartree–Fock_orbitals_[binding_eV,kinetic_eV,electrons]": [[9.5, 40.6, 1], [10.6, 47.7, 1, "moved to the ionisation energy"], [11.3, 43.2, 1], [12.0, 48.2, 1], [12.2, 61.2, 1], [12.8, 51.3, 2], [13.0, 63.2, 1], [13.6, 45.1, 1], [13.8, 35.3, 2], [14.0, 49.6, 1], [14.2, 35.8, 1], [14.2, 40.6, 2], [14.3, 47.4, 1], [14.6, 32.1, 2], [15.2, 56.3, 2], [15.3, 35.3, 3], [15.4, 43.7, 1], [15.4, 53.8, 1], [16.0, 47.2, 2], [16.6, 36.4, 2], [17.7, 29.2, 2], [18.1, 30.5, 3], [18.5, 28.6, 1], [22.3, 37.5, 2], [23.8, 36.0, 2], [26.9, 39.4, 2], [28.7, 36.4, 2], [32.0, 82.2, 1], [32.7, 71.2, 1], [33.3, 80.2, 1], [33.4, 56.1, 2], [34.3, 76.8, 1], [51.0, 51.9, 1], [53.0, 49.6, 2], [54.9, 49.8, 3], [83.8, 33.1, 1], [85.8, 32.9, 1], [306.4, 435.9, 8], [424.4, 601.9, 2], [559.5, 794.6, 4]], "BEB_cross_section_Å²": {"10 eV": 0.172, "12 eV": 0.492, "15 eV": 1.56, "20 eV": 5.21, "30 eV": 11.2, "50 eV": 16.6, "70 eV": 18.2, "100 eV": 18.3, "200 eV": 15.1, "500 eV": 9.16, "1000 eV": 5.63}, "its_peak": {"eV": 84, "Å²": 18.4}, "BEB_rate_coefficient_for_Maxwellian_electrons_m³_per_s": {"kT = 2 eV": {"value": 3.3e-16, "with_the_methods'_highest_and_lowest_ionisation_energies": [3.3e-16, 3.8e-16]}, "kT = 3 eV": {"value": 2.7e-15, "with_the_methods'_highest_and_lowest_ionisation_energies": [2.7e-15, 2.9e-15]}, "kT = 5 eV": {"value": 1.9e-14, "with_the_methods'_highest_and_lowest_ionisation_energies": [1.9e-14, 2e-14]}, "kT = 10 eV": {"value": 1.1e-13, "with_the_methods'_highest_and_lowest_ionisation_energies": [1.1e-13, 1.1e-13]}}, "on_G₀W₀'s_levels": {"G₀W₀_levels_[binding_eV,kinetic_eV,electrons,make-up]": [[8.4, 44.2, 1, "52% Mo 4d, 22% O 2p"], [9.7, 45.9, 2, "50% N 2p"], [10.6, 65.6, 2, "95% O 2p"], [11.0, 56.4, 2, "59% O 2p"], [11.9, 54.7, 2, "62% O 2p, 24% Mo 4d"], [12.7, 43.3, 3, "37% C 2p, 23% H 1s"], [12.9, 35.2, 1, "46% C 2p, 37% H 1s"], [12.9, 50.1, 2, "51% O 2p, 29% Mo 4d"], [13.2, 58.0, 2, "53% O 2p, 22% Mo 4d"], [13.3, 35.6, 2, "52% C 2p, 30% H 1s"], [13.6, 39.1, 3, "41% C 2p, 26% H 1s"], [13.8, 43.4, 1, "32% C 2p, 28% O 2p"], [14.3, 32.3, 2, "57% C 2p, 29% H 1s"], [14.3, 39.9, 2, "46% C 2p"], [15.2, 34.4, 2, "46% C 2p, 20% H 1s"], [16.4, 30.2, 4, "55% C 2p, 20% H 1s"], [16.8, 29.4, 2, "53% C 2p, 20% H 1s"], [19.9, 38.2, 2, "29% H 1s, 26% C 2p"], [21.3, 37.1, 2, "37% C 2s, 31% H 1s"], [23.5, 40.4, 2, "43% C 2s, 26% H 1s"], [25.1, 37.5, 2, "57% C 2s, 24% H 1s"], [26.9, 85.0, 2, "83% O 2s"], [27.5, 80.2, 2, "76% O 2s"], [28.3, 49.4, 2, "38% N 2s, 27% C 2s"], [46.7, 50.4, 2, "96% Mo 4p", "DFT's"], [47.7, 49.7, 4, "94% Mo 4p", "DFT's"], [74.3, 33.1, 2, "96% Mo 4s", "DFT's"], [280.4, 435.5, 8, "99% C 1s", "DFT's"], [393.2, 601.4, 2, "100% N 1s", "DFT's"], [522.9, 793.9, 4, "100% O 1s", "DFT's"]], "BEB_cross_section_Å²": {"10 eV": 0.163, "12 eV": 0.736, "15 eV": 2.72, "20 eV": 7.32, "30 eV": 14.1, "50 eV": 20.0, "70 eV": 21.5, "100 eV": 21.3, "200 eV": 17.4, "500 eV": 10.4, "1000 eV": 6.37}, "its_peak": {"eV": 80, "Å²": 21.6}, "BEB_rate_coefficient_for_Maxwellian_electrons_m³_per_s": {"kT = 2 eV": 4.8e-16, "kT = 3 eV": 3.9e-15, "kT = 5 eV": 2.6e-14, "kT = 10 eV": 1.4e-13}, "agreement": "Its first level, at 8.38 eV, is 2% above ωB97M-V's vertical ionisation energy. Its peak is 17% above that on Hartree–Fock's levels, and its rate at kT = 3 eV is 46% above theirs."}, "in_ωB97M-V": {"dipole_moment_D": 5.51, "mean_polarisability_Å³": 15.7}, "atoms_in_ωB97X-D3(BJ)_Å": "Mo 0.000 0.000 0.000; O -0.979 -1.114 0.809; O -0.742 0.995 -1.147; C 3.034 -0.178 -2.377; C 2.624 0.591 -1.124; N 1.905 -0.231 -0.136; C 2.748 -1.220 0.535; C 2.032 -1.955 1.658; H 3.747 -0.986 -2.154; H 3.515 0.503 -3.096; H 2.149 -0.619 -2.863; H 1.975 1.433 -1.411; H 3.510 1.028 -0.629; H 3.631 -0.688 0.934; H 3.122 -1.947 -0.206; H 1.649 -1.250 2.413; H 2.729 -2.643 2.158; H 1.181 -2.542 1.283", "run_times": ["ωB97X-D3(BJ) relaxations of a neutral species, with its vibrations, and its single points in four functionals and with spin–orbit coupling, and its ions at that structure, its Hartree–Fock orbitals and its dipole in small fields, in PySCF (18 atoms): 1,968 s on 8 vCPUs (AMD EPYC).", "ωB97X-D3(BJ) single points of a neutral and its cation, with the neutral's Hartree–Fock orbitals and G0W0 levels, in PySCF (18 atoms): 273 s on 8 vCPUs (AMD EPYC)."]}